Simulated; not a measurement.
{"formula": "BeSiP2", "space_group": "I-42d", "property": "point defect", "of": {"defect": "Be on Si's site"}, "method": {"name": "HSE06 supercell at one k-point, with the atoms held where r²SCAN left them after a search in PBEsol, and corrected for its size", "program": "VASP 6.6.1, with our DFT code for the band gap and the permittivities, and pydefect 0.10.1 for the correction"}, "notes": ["Charges from 0 to −2 were calculated, in a supercell of 48 atoms whose images lie 9.6 Å apart. There, at one mean-value k-point, away from Γ, VASP relaxed nine defect structures with PBEsol, and then, with r²SCAN, the best at each charge that the defect held. A relaxation stops, often at its first step in the second functional, once it is predicted to gain under 4 meV more in the first or 8 meV in the second, and that gain is counted. One that runs out of steps may have up to 50 meV left. The size correction (after Kumagai and Oba) uses a static permittivity of 9.7 to 10.1 by axis.", "This Be has no valence electron left to give once the defect's charge is −2, so at 0 the further holes are on the host's atoms. Only the nearest neighbours are listed, so longer bonds may be left out.", "The remaining notes are on the crystal's structure and ground state.", "The gap in r²SCAN is typically 20 to 30% too narrow, by our tests."], "caution": "Some of these results are doubtful; see the notes after them.", "values": {"host_band_gap_eV": 1.87, "stable_charges": [0, -1, -2], "further_charges_may_be_stable": true, "transition_levels": [{"charges": "0/-1", "above_valence_band_eV": null, "below_conduction_band_eV": null}, {"charges": "-1/-2", "above_valence_band_eV": null, "below_conduction_band_eV": null}]}, "structure": {"cell": {"a": 5.117, "c": 10.201}, "sites": [["Be", "4a", 0, 0, 0], ["Si", "4b", 0, 0, 0.5], ["P", "8d", 0.2367, 0.25, 0.125]], "relaxed_in": "r²SCAN", "starting_structure": "a calculated one from the Alexandria database"}, "ground_state": {"method": "r²SCAN", "program": "our DFT code", "energy_above_hull_meV_per_atom": 0, "magnetic_order": "none"}, "notes_on_the_results": {"notes": ["VASP then ran HSE06 on three of the defect's structures and on the perfect cell, with the atoms held. Those are the states that were stable in r²SCAN or might become so, and the hybrid hasn't tested any other charge. The valence-band top is the perfect cell's highest level, moved by r²SCAN's step from its k-point to the true top, and the gap of 1.9 eV is HSE06's by our DFT code.", "A carrier is widely spread in the hybrid. In so small a cell its exchange with itself and the size correction then make its level too deep, so that isn't settled. In our tests such acceptors came out 0.15 to 0.35 eV deeper than measured.", "As the Fermi level rises through the gap, the defect's charge goes from 0 to −1, then −2. (0/−1) isn't settled, and came out 0.46 eV above the valence-band top and 1.41 eV below the conduction-band bottom. (−1/−2) isn't settled, and came out 0.84 eV above the valence-band top and 1.03 eV below the conduction-band bottom. No positive state was found to be stable in the gap.", "Counting from the valence-band top, the study from r²SCAN's energies, in the same gap, has (0/−1) at 0.29 eV; (−1/−2) at 0.66 eV.", "At a charge of −2, it has 4 P at 2.17 Å, where Si had 4 P at 2.25 Å. At a charge of −1, with one unpaired electron, it has 4 P at 2.15 to 2.21 Å, where Si had 4 P at 2.25 Å. At a charge of 0, it has 4 P at 2.13 to 2.24 Å, where Si had 4 P at 2.25 Å.", "At a charge of 0 and −1 a carrier has a wide orbital, which in so small a cell gains up to 0.16 eV too much by exchange with itself, so it may be bound that much less.", "No run was made at a positive charge, since the search stops where PBEsol shows no level of the defect's own for more holes, so such a state isn't ruled out."], "on_the_method": {"known_error": "This sort of defect wasn't checked systematically, but donors' levels deeper than 0.1 eV were 0.3 eV from measured ones on average, and anion vacancies' 0.5 eV."}}, "run_times": {"this_property": ["Our DFT code, r²SCAN single point (8 atoms, 75 k-points): 4 s on 4 vCPUs (Intel Xeon 6975P-C).", "Our DFT code, HSE06 single point with band energies (8 atoms, 147 k-points, bands at 2 k-points): 4.2 min on 16 vCPUs (Intel Xeon).", "Our DFT code, r²SCAN single point with band energies (8 atoms, 147 k-points, bands at 4 k-points): 6 s on 4 vCPUs (Intel Xeon).", "Our DFT code, r²SCAN DFPT Γ-point phonons, permittivity and Born charges with their ground state (8 atoms, 200 k-points, 600-point k-mesh for the density and further k-points of its own for the field's response): 17 s on 16 vCPUs (AMD EPYC).", "pydefect, finite-size charge corrections, 9 runs: 2 to 3 s each on 4 vCPUs (AMD EPYC), summing to 24 s.", "Its runs, timed or not, include those on the perfect crystal, and the semilocal search for the defect's structures."]}}